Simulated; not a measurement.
{"title": "First ligand exchange, on hydroxylated monoclinic HfO₂(-111), with 2.3 terminal OH and 2.3 bridging OH per nm²: HfCl₄ binds at O–H and loses Cl as HCl", "sort": "first ligand exchange", "process": "Steps of this sort occur in a precursor's half-cycle of atomic layer deposition. These molecules and this surface are one of many combinations that were calculated for comparison, and need not be a working process.", "equation": "O–H* + HfCl₄ → O–HfCl₃* + HCl", "notation": "A star marks what is bound to the surface.", "surface": "hydroxylated monoclinic HfO₂(-111), with 2.3 terminal OH and 2.3 bridging OH per nm²", "molecules": ["HfCl₄, hafnium tetrachloride", "HCl, hydrogen chloride"], "series": [{"series": "on several surfaces: HfCl₄ binds at X–H and loses Cl as HCl", "what_changes": "the surface", "here": "hydroxylated monoclinic HfO₂(-111), with 2.3 terminal OH and 2.3 bridging OH per nm²"}, {"series": "on hydroxylated monoclinic HfO₂(-111), with 2.3 terminal OH and 2.3 bridging OH per nm²: MCl₄ binds at O–H and loses Cl as HCl", "what_changes": "the central atom M", "here": "Hf"}, {"series": "on hydroxylated monoclinic HfO₂(-111), with 2.3 terminal OH and 2.3 bridging OH per nm²: HfL₄ binds at O–H and loses L as HL", "what_changes": "the ligand L", "here": "Cl"}, {"series": "on hydroxylated monoclinic HfO₂(-111), with 2.3 terminal OH and 2.3 bridging OH per nm²: a precursor of Hf binds at O–H and loses Cl as HCl", "what_changes": "the rest of the precursor", "here": "HfCl₄"}, {"series": "on hydroxylated monoclinic HfO₂(-111), with 2.3 terminal OH and 2.3 bridging OH per nm²: HfCl₄ loses one Cl after another, the first as it arrives from the gas", "what_changes": "the number of ligands already lost", "here": 0}], "method": {"slab": "The slab was cut from the bulk crystal, with 3 trilayers, of which the lowest is held. Water was split on it, at places that were sought with the learned potential PET-MAD and ranked in r²SCAN+rVV10. Its back has the same ending, which is held too. The cell has r²SCAN+rVV10's own lattice constants. A terminal OH can lean over to bridge two Hf at almost no change of energy, so an adsorbate can move it. On the like face of ZrO₂ every OH is bridging. For this record DFT relaxed all but the 45 held atoms of the slab's 126 (Hf₃₆H₁₂O₇₈), in a periodic cell of 11.87 by 12.09 Å at 114° (1.31 nm²) that is 27.5 Å high.", "dft": "Plane-wave PAW DFT in our DFT code, with a cutoff of 540 eV (around which the plane waves fade out), the Γ point alone, Gaussian smearing of 0.01 eV and a dipole correction. Each gas is one molecule in a box, at the same cutoff. Structures were converged on r²SCAN+rVV10's own forces, to 0.03 eV/Å unless a doubt says otherwise, by our optimiser, in which a learned potential only chooses the next point. Each energy is then a single point with a search for lower electronic states, magnetic ones included. The values in HSE06-D3(BJ), rev-vdW-DF2, RPBE and ωB97M-V are such single points on r²SCAN+rVV10's structures, and not those methods' own minima or saddles. RPBE has no dispersion term, so can put a state that dispersion binds, as it does a large adsorbed molecule, far too high.", "search": "Paths were searched with the potential PET-MAD (PET-MAD-S 1.6, learned from r²SCAN without spin), with D3(BJ) added. From 26 choices of reacting atoms it relaxed 198 poses with the bonds half made, tried to climb from 33 of them to saddles, and drove the bonds from 20 other starts, and found 3 paths, repeats included. The choices were of these sorts: at an OH bonded to one Hf, with that group's own hydrogen; at an OH bonded to two Hf, with that group's own hydrogen; at an OH bonded to two Hf, with the proton of a neighbour, an OH bonded to one Hf; at an OH bonded to one Hf, with the proton of a neighbour, an OH bonded to two Hf; at an O atom bonded to three Hf, with the proton of a neighbour, an OH bonded to two Hf; at an O atom bonded to three Hf, with the proton of a neighbour, an OH bonded to one Hf; at an OH bonded to one Hf, with that group's own hydrogen, from a start that also touches an O atom bonded to three Hf; at an OH bonded to two Hf, with that group's own hydrogen, from a start that also touches an OH bonded to one Hf; and 2 more. A second learned potential made 154 further searches for saddles and relaxed 200 poses of the adsorbed gas. 5 of the lowest paths were then tried in DFT. The record gives one that runs downhill from the gas if there is one, and otherwise the lowest, preferring those without side reactions. Each saddle has a negative curvature in DFT, and was followed down on both sides. A lower path, or another reaction altogether, may exist. Any barrier between the gas and the path's start wasn't searched for in DFT.", "zero_point_terms": "They are harmonic, from the vibrations of 15 atoms at and around the reacting bonds, with all the others held. Each is for r²SCAN+rVV10's own states, and needn't suit a method whose value is between others.", "warnings": "The optimiser's points go through the program's interface for dynamics, which can warn of a trajectory's energy whenever the search jumps to an unrelated structure. A real change of electronic state at a given structure shows against its single point, and is then listed as a doubt."}, "known_errors": ["This sort of step missed our check against measurements. Against 4 measured apparent activation energies, of silanes with silica's OH and of water with Al–CH₃, with zero-point terms added, r²SCAN+rVV10 was off by 0.27 eV on average (31% of their mean size), and too low in 2. On the same structures the error was 0.26 eV (30%) in HSE06-D3(BJ), 0.28 eV (33%) in rev-vdW-DF2, 0.48 eV (56%) in RPBE. Of 5 differences over 0.3 eV between those cases, r²SCAN+rVV10 had the right sign in 3, and was off by 0.45 eV (55%) on average. One reference was measured in supercritical CO₂, and one is our slope through two measured rates. No barrier of a metal precursor, or on a nitride, was checked. As a rough test of energies, one molecule's ligand exchanges in r²SCAN+rVV10 released this share of a whole cycle's measured heat, which includes the film's condensation: 72% for Al₂O₃.", "In 97 random steps of this kind, searched with one potential, a second search with twice the tries found a path more than 0.1 eV lower, or one with no barrier, in 16, where barriers averaged 0.9 eV. Three slower ones hadn't ended, and neither search can find a mechanism that wasn't among its routes.", "On our structures, mostly of non-metals, VASP's single points repeated 133 of r²SCAN+rVV10's barriers to 0.008 eV on average (1% of their mean size), and 159 reaction energies to 0.012 eV (1%). A finer k-mesh moved such values by under 0.01 eV on average (under 1%), and by 0.17 eV at most.", "Energies are electronic ones, extrapolated to no smearing, with no zero-point, thermal or entropy terms and no spin–orbit coupling. They hold for this slab and coverage, and the slab's size wasn't varied for this case."], "reacting_bonds": {"site_and_mechanism": "at an OH bonded to two Hf, with that group's own hydrogen, from a start that also touches an OH bonded to one Hf", "bonds_to_form": ["H119–Cl129", "Hf127–O116"], "bonds_to_break": ["O116–H119"], "pairs_that_the_search_drew_together": ["Hf127–O122"], "bonds_free_to_break_or_stay": ["Hf127–Cl129"]}, "outcome": "Two saddles were found on the path. The path's largest rise is from intermediate 3 to the products apart.", "values": [{"quantity": "barrier", "definition": "The energy of saddle 1 less that of the adsorbed complex. It's the path's largest rise from a minimum to a later saddle. The path itself starts 0.24 eV above the latter, and no barrier between those two was calculated. In RPBE, another of the path's saddles or minima gives a larger value, which is the one given.", "eV": null}, {"quantity": "saddle's energy from the gas", "definition": "The energy of saddle 1 less that of the reactants apart. It's negative where the saddle lies below the gas's level.", "eV": null}, {"quantity": "reverse barrier, out of an earlier well"}, {"quantity": "largest rise", "definition": "Each method's own largest rise from one state to a later one, between the reactants and the products, among the states that it calculated. In r²SCAN+rVV10 it's from intermediate 3 to the products apart. In RPBE it would be the barrier, and is left out.", "eV": {"r²SCAN+rVV10": 1.27, "HSE06-D3(BJ)": 1.27, "rev-vdW-DF2": 1.06, "RPBE": null, "ωB97M-V": 1.23}, "agreement": "The slab's 4 methods with dispersion span 0.21 eV, or 17% of r²SCAN+rVV10's value.", "zero_point_term_to_add_eV": {"r²SCAN+rVV10": -0.16}}, {"quantity": "adsorption energy", "definition": "The energy of the adsorbed complex less that of the reactants apart. It's negative where the gas binds. The value includes a change of the surface's own, in which O115–H118 parted. Only places near the reacting sites were searched.", "eV": {"r²SCAN+rVV10": -3.01, "HSE06-D3(BJ)": -3.21, "rev-vdW-DF2": -2.45, "RPBE": -0.46, "ωB97M-V": -3.18}, "agreement": "The slab's 4 methods with dispersion agree on the sign, and span 0.76 eV, or 25% of r²SCAN+rVV10's value. RPBE, without dispersion, has the same sign as r²SCAN+rVV10.", "zero_point_term_to_add_eV": {"r²SCAN+rVV10": 0.04}}, {"quantity": "reaction energy", "definition": "The energy of the products apart less that of the reactants apart. It's negative where the step releases energy. The surface after was relaxed from this path's end, and may not be in its lowest form.", "eV": {"r²SCAN+rVV10": -1.85, "HSE06-D3(BJ)": -2.05, "rev-vdW-DF2": -1.46, "RPBE": -0.15, "ωB97M-V": -2.02}, "agreement": "The slab's 4 methods with dispersion agree on the sign, and span 0.59 eV, or 32% of r²SCAN+rVV10's value. RPBE, without dispersion, has the same sign as r²SCAN+rVV10.", "zero_point_term_to_add_eV": {"r²SCAN+rVV10": -0.11}}, {"quantity": "reaction energy before anything leaves", "definition": "The energy of the path's end less that of the reactants apart.", "eV": {"r²SCAN+rVV10": -2.21, "HSE06-D3(BJ)": -2.42, "rev-vdW-DF2": -1.73, "RPBE": 0.05, "ωB97M-V": -2.34}, "agreement": "The slab's 4 methods with dispersion agree on the sign, and span 0.69 eV, or 31% of r²SCAN+rVV10's value. RPBE, without dispersion, has the opposite sign to r²SCAN+rVV10.", "zero_point_term_to_add_eV": {"r²SCAN+rVV10": -0.06}}, {"quantity": "desorption energy of what leaves", "definition": "The energy of the products apart less that of the path's end. It includes the surface's relaxation afterwards, and no barrier to it was searched for.", "eV": {"r²SCAN+rVV10": 0.36, "HSE06-D3(BJ)": 0.36, "rev-vdW-DF2": 0.27, "RPBE": -0.21, "ωB97M-V": 0.32}, "agreement": "The slab's 4 methods with dispersion agree on the sign, and span 0.09 eV, or 25% of r²SCAN+rVV10's value. RPBE, without dispersion, has the opposite sign to r²SCAN+rVV10.", "zero_point_term_to_add_eV": {"r²SCAN+rVV10": -0.05}}], "notes": ["Where two minima follow each other on the path, the saddle between them wasn't located. They can differ in conformation or in bonding.", "A separate search over sites and conformers found no product of this equation alone that lies more than 0.05 eV below this path's."], "states": {"about": "All of these are r²SCAN+rVV10's, unless a key names another method. An atom's number is its place in the cell, and a bonded neighbour is any atom within about 1.3 times the sum of the covalent radii, which at a saddle can be a mere contact. Energies count from the surface before the step, with any arriving gas far away. An imaginary wavenumber is from DFT's curvature along a direction that the optimiser's model gave, so its size is a lower limit. Stiff vibrations are the harmonic ones above 1300 cm⁻¹, of the atoms around the reacting bonds alone. A slab's gap and edges are those of the whole thin slab at its k-points, surface states and underside included, so they aren't the material's own. Where a molecule has no bound empty level, its LUMO is a state of its box. The dipole is the whole cell's, and is positive where its positive end is on top.", "in_order": [{"state": "the surface before the step", "is": "a minimum", "lengths_Å": {"O116–H119": 0.99}, "stiff_vibrations_per_cm": [3171, 3175, 3840], "bonded_neighbours_Å": {"O116": "H119 0.99, Hf107 2.12, Hf91 2.17", "H119": "O116 0.99", "O122": "H125 0.96, Hf98 2.03"}, "bader_charges_e": {"O116": -1.32, "H119": 0.63, "O122": -1.25}, "gap_eV": {"r²SCAN+rVV10": 4.86, "HSE06-D3(BJ)": 5.98}, "band_edges_from_the_vacuum_eV": {"r²SCAN+rVV10": {"highest_filled": -7.01, "lowest_empty": -2.15}, "HSE06-D3(BJ)": {"highest_filled": -7.74, "lowest_empty": -1.76}}, "dipole_e_Å": 0.01}, {"state": "the arriving gas", "is": "a molecule of HfCl₄", "lengths_Å": {"Hf127–Cl129": 2.3}, "bonded_neighbours_Å": {"Hf127": "Cl129 2.30, Cl128 2.30, Cl130 2.30, Cl131 2.30", "Cl129": "Hf127 2.30"}, "bader_charges_e": {"Hf127": 2.39, "Cl129": -0.6}, "homo_lumo_gap_eV": {"r²SCAN+rVV10": 5.88, "HSE06-D3(BJ)": 6.82}}, {"state": "the adsorbed complex", "is": "a minimum off the path, the lowest that was found with the gas whole and none of the step's bonds parted, which may lie at another site", "energy_eV": -3.01, "lengths_Å": {"Hf127–Cl129": 2.6, "Hf127–O115": 1.97, "Hf127–O104": 2.22}, "stiff_vibrations_per_cm": [1348, 2756, 3231, 3849], "bonded_neighbours_Å": {"O104": "Hf127 2.22, Hf102 2.22, Hf98 2.24, Hf92 2.24", "O115": "Hf127 1.97, Hf92 2.11, Hf108 2.27", "Hf127": "O115 1.97, O104 2.22, Cl131 2.36, Cl128 2.44, Cl129 2.60, Cl130 2.67", "Cl129": "Hf127 2.60, Hf106 2.99, Hf98 3.13"}, "bader_charges_e": {"O104": -1.4, "O115": -1.33, "Hf127": 2.55, "Cl129": -0.71, "sum over the atoms from the gas": -0.15}, "gap_eV": {"r²SCAN+rVV10": 4.5, "HSE06-D3(BJ)": 5.55}, "dipole_e_Å": -0.54, "other_bonds_since_the_reactants": "Hf98–Cl129, Hf102–Cl128, O104–Hf127, Hf106–Cl129, Hf108–Cl130, O115–Hf127 and H118–O121 formed, and O115–H118 parted"}, {"state": "the path's start", "is": "a minimum", "energy_eV": -2.77, "lengths_Å": {"H119–Cl129": 2.52, "Hf127–O116": 3.14, "O116–H119": 0.96, "Hf127–O122": 2.08, "Hf127–Cl129": 2.41}, "other_bonds_since_the_reactants": "O96–Hf127, Hf102–Cl128 and Hf107–Cl131 formed"}, {"state": "intermediate 1", "is": "a minimum", "energy_eV": -2.85, "lengths_Å": {"H119–Cl129": 3.14, "Hf127–O116": 2.36, "O116–H119": 0.97, "Hf127–O122": 2.09, "Hf127–Cl129": 2.46}, "other_bonds_since_the_reactants": "O96–Hf127, Hf102–Cl128 and Hf107–Cl131 formed"}, {"state": "saddle 1", "is": "a saddle", "energy_eV": -1.92, "lengths_Å": {"H119–Cl129": 1.59, "Hf127–O116": 2.17, "O116–H119": 1.15, "Hf127–O122": 2.04, "Hf127–Cl129": 3.35}, "angles_deg": {"O116–H119–Cl129": 163, "Hf127–Cl129–H119": 47, "H119–O116–Hf127": 95, "Cl129–Hf127–O116": 54}, "imaginary_wavenumber_per_cm": 94, "stiff_vibrations_per_cm": [3225, 3827], "bonded_neighbours_Å": {"O116": "H119 1.15, Hf127 2.17, Hf91 2.18, Hf107 2.27", "H119": "O116 1.15, Cl129 1.59", "O122": "H125 0.96, Hf127 2.04, Hf98 2.15", "Hf127": "O122 2.04, O116 2.17, O96 2.24, Cl130 2.33, Cl131 2.49, Cl128 2.51", "Cl129": "H119 1.59"}, "bader_charges_e": {"O116": -1.34, "H119": 0.55, "O122": -1.28, "Hf127": 2.59, "Cl129": -0.68}, "gap_eV": {"r²SCAN+rVV10": 3.59, "HSE06-D3(BJ)": 4.54}, "dipole_e_Å": -0.88, "other_bonds_since_the_reactants": "O96–Hf127, Hf102–Cl128 and Hf107–Cl131 formed"}, {"state": "intermediate 2", "is": "a minimum", "energy_eV": -3.02, "lengths_Å": {"H119–Cl129": 2.73, "Hf127–O116": 2.24, "O116–H119": 0.98, "Hf127–O122": 2.04, "Hf127–Cl129": 5.12}}, {"state": "intermediate 3", "is": "a minimum", "energy_eV": -3.13, "lengths_Å": {"H119–Cl129": 3.83, "Hf127–O116": 2.25, "O116–H119": 0.97, "Hf127–O122": 2.03, "Hf127–Cl129": 5.8}, "stiff_vibrations_per_cm": [3436, 3720, 3814], "bonded_neighbours_Å": {"O116": "H119 0.97, Hf127 2.25, Hf91 2.30, Hf107 2.39", "H119": "O116 0.97", "O122": "H125 0.96, Hf127 2.03, Hf98 2.18", "Hf127": "O122 2.03, O96 2.08, O116 2.25, Cl130 2.35, Cl128 2.44, Cl131 2.51", "Cl129": "Hf108 2.46"}, "bader_charges_e": {"O116": -1.31, "H119": 0.6, "O122": -1.28, "Hf127": 2.59, "Cl129": -0.7}, "gap_eV": {"r²SCAN+rVV10": 3.81, "HSE06-D3(BJ)": 4.77}, "dipole_e_Å": -0.54, "other_bonds_since_the_reactants": "O96–Hf127, Hf102–Cl128, Hf107–Cl131 and Hf108–Cl129 formed"}, {"state": "saddle 2", "is": "a saddle", "energy_eV": -2.14, "lengths_Å": {"H119–Cl129": 1.48, "Hf127–O116": 2.08, "O116–H119": 1.33, "Hf127–O122": 2.04, "Hf127–Cl129": 4.12}, "angles_deg": {"O116–H119–Cl129": 168, "Hf127–Cl129–H119": 24, "H119–O116–Hf127": 111, "Cl129–Hf127–O116": 38}, "imaginary_wavenumber_per_cm": 407, "stiff_vibrations_per_cm": [3246, 3818], "bonded_neighbours_Å": {"O116": "Hf127 2.08, Hf91 2.20, Hf107 2.39", "H119": "Cl129 1.48", "O122": "H125 0.96, Hf127 2.04, Hf98 2.16", "Hf127": "O122 2.04, O116 2.08, O96 2.16, Cl130 2.34, Cl131 2.51, Cl128 2.52", "Cl129": "H119 1.48"}, "bader_charges_e": {"O116": -1.32, "H119": 0.49, "O122": -1.29, "Hf127": 2.59, "Cl129": -0.6}, "gap_eV": {"r²SCAN+rVV10": 4.03, "HSE06-D3(BJ)": 5.03}, "dipole_e_Å": -0.64, "other_bonds_since_the_reactants": "O96–Hf127, Hf102–Cl128 and Hf107–Cl131 formed"}, {"state": "the path's end", "is": "a minimum", "energy_eV": -2.21, "lengths_Å": {"H119–Cl129": 1.31, "Hf127–O116": 2.03, "O116–H119": 1.88, "Hf127–O122": 2.05, "Hf127–Cl129": 4.26}, "stiff_vibrations_per_cm": [2520, 3241, 3819], "bonded_neighbours_Å": {"O116": "Hf127 2.03, Hf91 2.15, Hf107 2.34", "H119": "Cl129 1.31", "O122": "H125 0.96, Hf127 2.05, Hf98 2.15", "Hf127": "O116 2.03, O122 2.05, O96 2.19, Cl130 2.35, Cl131 2.51, Cl128 2.56", "Cl129": "H119 1.31"}, "bader_charges_e": {"O116": -1.32, "H119": 0.36, "O122": -1.29, "Hf127": 2.58, "Cl129": -0.4}, "gap_eV": {"r²SCAN+rVV10": 4.43, "HSE06-D3(BJ)": 5.53}, "dipole_e_Å": -0.58, "other_bonds_since_the_reactants": "O96–Hf127, Hf102–Cl128 and Hf107–Cl131 formed"}, {"state": "the surface after the step", "is": "a minimum", "lengths_Å": {"Hf127–O116": 2.0, "Hf127–O122": 2.05}, "stiff_vibrations_per_cm": [3235, 3816], "bonded_neighbours_Å": {"O116": "Hf127 2.00, Hf91 2.11, Hf107 2.27", "O122": "H125 0.96, Hf127 2.05, Hf98 2.15", "Hf127": "O116 2.00, O122 2.05, O96 2.22, Cl130 2.35, Cl131 2.50, Cl128 2.58"}, "bader_charges_e": {"O116": -1.31, "O122": -1.29, "Hf127": 2.58}, "gap_eV": {"r²SCAN+rVV10": 4.51, "HSE06-D3(BJ)": 5.58}, "band_edges_from_the_vacuum_eV": {"r²SCAN+rVV10": {"highest_filled": -7.71, "lowest_empty": -3.21}, "HSE06-D3(BJ)": {"highest_filled": -8.43, "lowest_empty": -2.85}}, "dipole_e_Å": -0.51, "other_bonds_since_the_reactants": "O96–Hf127, Hf102–Cl128 and Hf107–Cl131 formed"}, {"state": "the leaving gas", "is": "a molecule of HCl", "lengths_Å": {"H119–Cl129": 1.28}, "stiff_vibrations_per_cm": [2973], "bonded_neighbours_Å": {"H119": "Cl129 1.28", "Cl129": "H119 1.28"}, "bader_charges_e": {"H119": 0.29, "Cl129": -0.29}, "homo_lumo_gap_eV": {"r²SCAN+rVV10": 7.77, "HSE06-D3(BJ)": 8.29}}]}, "structures": {"about": "Positions in Å of the reacting groups and the atoms that hold them, with the vacuum along +z. The slab is periodic in its plane, so two bonded atoms may be printed a cell apart. The minima and saddles are r²SCAN+rVV10's.", "the path's start": "Hf91 2.17 9.04 14.46; O96 0.86 12.46 15.56; Hf98 2.73 13.03 14.75; Hf102 -0.46 14.35 14.94; Hf107 -0.64 10.78 15.17; O116 1.11 9.85 16.04; H119 1.18 9.49 16.93; O122 2.79 13.57 16.87; H125 3.63 13.31 17.27; Hf127 1.22 12.50 17.72; Cl128 -0.26 14.54 17.53; Cl129 2.91 10.84 18.17; Cl130 1.30 13.16 19.98; Cl131 -0.83 11.03 17.84", "saddle 1": "Hf91 2.14 9.06 14.51; O96 0.76 12.40 15.34; Hf98 2.73 12.99 14.73; Hf102 -0.45 14.31 14.97; Hf107 -0.72 10.78 15.06; O116 1.15 10.08 16.16; H119 1.18 9.31 17.01; O122 2.75 12.67 16.85; H125 3.58 12.68 17.34; Hf127 1.02 11.80 17.48; Cl128 -0.04 14.08 17.63; Cl129 1.43 8.61 18.41; Cl130 1.79 11.94 19.68; Cl131 -1.30 10.91 17.66", "saddle 2": "Hf91 2.15 9.06 14.53; O96 0.77 12.39 15.31; Hf98 2.74 13.01 14.70; Hf102 -0.46 14.32 14.96; Hf107 -0.73 10.75 15.06; O116 1.23 10.08 16.25; H119 1.54 9.05 17.04; O122 2.75 12.84 16.85; H125 3.61 12.74 17.28; Hf127 1.06 11.82 17.37; Cl128 -0.04 14.07 17.66; Cl129 2.11 7.85 17.70; Cl130 2.04 11.21 19.41; Cl131 -1.24 10.89 17.68", "the path's end": "Hf91 2.13 9.08 14.56; O96 0.76 12.41 15.28; Hf98 2.74 13.01 14.70; Hf102 -0.45 14.30 14.96; Hf107 -0.72 10.75 15.07; O116 1.21 10.10 16.21; H119 1.72 8.76 17.41; O122 2.75 12.84 16.84; H125 3.61 12.72 17.26; Hf127 1.08 11.77 17.34; Cl128 -0.03 14.06 17.64; Cl129 2.27 7.75 18.04; Cl130 2.07 11.17 19.38; Cl131 -1.24 10.89 17.69"}, "notes_on_the_results": {"doubts": ["By the adsorbed complex, O115–H118 parted too. The equation doesn't show that, and the energies include it."]}, "run_times": ["search for the step's paths with the learned potential PET-MAD and D3(BJ) (131 atoms): 6,621 s on 16 vCPUs (Intel Xeon).", "first guesses at the step's saddles with the learned potential PET-MAD and D3(BJ) (131 atoms): 490 s on 16 vCPUs (AMD EPYC).", "searches for saddles and their ends with a learned potential, and not DFT, 3 runs (131 atoms): 17 to 302 s each on one shared H100.", "turning groups about their bonds, with no energies: 2 s on 4 vCPUs (AMD EPYC).", "relaxations with a learned potential, and not DFT, 2 runs (129 to 131 atoms): 31 to 37 s each on one shared H100.", "checks of the proposed structures with the learned potential PET-MAD and D3(BJ), 2 runs (131 atoms): 30 to 2,535 s each on 8 vCPUs (AMD EPYC).", "r²SCAN+rVV10 relaxation in our DFT code, with the learned potential PET-MAD choosing the steps, 11 runs (126 to 131 atoms): 44 to 101 s each on 16 vCPUs (AMD EPYC, Intel Xeon).", "r²SCAN+rVV10 single point in our DFT code, with a search for lower electronic states, 18 runs (126 to 131 atoms): 99 to 134 s each on 16 vCPUs (AMD EPYC).", "r²SCAN+rVV10 relaxation of a molecule in our DFT code, with the learned potential PET-MAD choosing the steps, 2 runs (2 to 5 atoms): 17 to 28 s each on 8 vCPUs (AMD EPYC, Intel Xeon).", "r²SCAN+rVV10 single point of a molecule in our DFT code, with a search for lower electronic states, 2 runs (2 to 5 atoms): 14 to 31 s each on 8 vCPUs (AMD EPYC).", "r²SCAN+rVV10 search for saddles and their ends in our DFT code, with the learned potential PET-MAD choosing the steps (131 atoms): 2,500 s on 16 vCPUs (AMD EPYC).", "search for the lowest product with the learned potential PET-MAD and D3(BJ) (131 atoms): 595 s on 16 vCPUs (AMD EPYC).", "relaxations with the learned potential PET-MAD and D3(BJ) (129 atoms): 111 s on 16 vCPUs (Intel Xeon).", "rev-vdW-DF2 single point of a molecule in our DFT code, with a search for lower electronic states, 2 runs (2 to 5 atoms): 21 to 22 s each on 8 vCPUs (AMD EPYC, Intel Xeon).", "RPBE single point of a molecule in our DFT code, with a search for lower electronic states, 2 runs (2 to 5 atoms): 8 to 12 s each on 8 vCPUs (AMD EPYC, Intel Xeon).", "HSE06-D3(BJ) single point of a molecule in our DFT code, with a search for lower electronic states, 2 runs (2 to 5 atoms): 19 to 24 s each on 8 vCPUs (AMD EPYC, Intel Xeon).", "ωB97M-V single point of a molecule in our DFT code, with a search for lower electronic states, 2 runs (2 to 5 atoms): 49 to 70 s each on 8 vCPUs (AMD EPYC, Intel Xeon).", "rev-vdW-DF2 single point in our DFT code, with a search for lower electronic states (126 atoms): 54 s on 16 vCPUs (AMD EPYC).", "RPBE single point in our DFT code, with a search for lower electronic states (126 atoms): 48 s on 16 vCPUs (AMD EPYC).", "HSE06-D3(BJ) single point in our DFT code, with a search for lower electronic states (126 atoms): 24 s on one H200.", "ωB97M-V single point in our DFT code, with a search for lower electronic states (126 atoms): 51 s on one H200.", "rev-vdW-DF2 single points on 6 structures in our DFT code, with a search for lower electronic states (131 atoms): 1,345 s on 16 vCPUs (Intel Xeon).", "RPBE single points on 6 structures in our DFT code, with a search for lower electronic states (131 atoms): 465 s on 16 vCPUs (AMD EPYC).", "HSE06-D3(BJ) single points on 6 structures in our DFT code, with a search for lower electronic states (131 atoms): 124 s on one H100.", "ωB97M-V single points on 6 structures in our DFT code, with a search for lower electronic states (131 atoms): 336 s on one H100.", "r²SCAN+rVV10 force constants by finite differences in our DFT code, 7 runs (126 to 131 atoms): 946 to 1,990 s each on 16 vCPUs (AMD EPYC, Intel Xeon).", "r²SCAN+rVV10 force constants by finite differences in our DFT code, 2 runs (2 to 5 atoms): 48 to 82 s each on 8 vCPUs (AMD EPYC, Intel Xeon)."]}